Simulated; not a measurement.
{"formula": "Cs2ZnFe3F12", "space_group": "C2/m", "property": "refractive index and optical absorption", "method": {"name": "r²SCAN+U by independent particles, moved to HSE06's gap, without excitons, local fields, phonons or spin–orbit coupling", "program": "dft", "known_error": "We have no test on magnets, and in our tests on 54 other crystals with direct gaps over 1.2 eV, it missed the refractive index measured below the gap by 3% on average."}, "notes": ["In a magnet one shift for all transitions is crude, and those within an ion's own shell, which colour many such crystals, are missing.", "The onsets share the error of HSE06's gap. In our tests on 44 magnetic insulators of 3d metals, HSE06 missed the measured gap, mostly an edge of absorption, by 0.7 eV on average, and was usually too wide.", "Coordinates of k are in the reciprocal axes of the conventional cell.", "The remaining notes are on the crystal's structure and ground state.", "In our tests on five chlorides and bromides, the gap in r²SCAN with a U was up to 1.5 eV too narrow. We have tested no fluoride, whose gap may be several eV too narrow.", "r²SCAN+U can choose the wrong magnetic order, or give one to a crystal that really has none.", "With a U, an order of the d orbitals can distort a crystal far more than it really does."], "caution": "Some of these results are doubtful; see the notes after them.", "values": {"refractive_index_at_long_wavelengths": 1.58, "electronic_permittivity": 2.48, "refractive_index_at_589_nm": 1.58, "refractive_index_at_589_nm_by_polarisation": {"at 13° from b": 1.56, "at 20° from a": 1.57, "at 50° from c": 1.6}, "birefringence_at_long_wavelengths": 0.078, "birefringence_at_589_nm": 0.036, "abbe_number": null, "onset_of_direct_absorption_at_1_per_μm_eV": 1.25, "onset_above_band_gap_eV": 0.0, "onset_of_direct_absorption_at_10_per_μm_eV": 5.57, "direct_absorption_at_589_nm_per_μm": 0, "efficiency_of_an_ideal_solar_cell_0.5_μm_thick_by_direct_absorption_percent": 6.8}, "structure": {"cell": {"a": 12.767, "b": 7.476, "c": 7.31, "beta": 124.74}, "sites": [["Cs", "4i", 0.3715, 0, 0.6242], ["Zn", "2a", 0, 0, 0], ["Fe", "2c", 0, 0, 0.5], ["Fe", "4e", 0.25, 0.25, 0], ["F", "4i", 0.0738, 0, 0.3242], ["F", "4i", 0.3069, 0, 0.045], ["F", "8j", 0.126, 0.1976, 0.063], ["F", "8j", 0.1272, 0.2104, 0.6876]], "relaxed_in": "r²SCAN+U (U = 2.5 eV on Fe)", "starting_structure": "a calculated one from the Alexandria database"}, "ground_state": {"method": "r²SCAN+U", "program": "dft", "energy_above_hull_meV_per_atom": 2, "magnetic_order": "ferrimagnetic", "kind_of_order_is_decided_in_this_method": false}, "notes_on_the_results": {"notes": ["Every transition is moved up by 0.58 eV, which makes the least direct gap 1.25 eV, as in HSE06. That is also its band gap, to within 0.02 eV.", "The transition across r²SCAN+U's least direct gap, at the zone-boundary point k = (0.5, 0.5, −0.5), is weak: its Kane energy 2|p|²/m is 0.02 eV, as a mean over polarisations. No transition at that point up to 3.0 eV higher has a mean Kane energy of 1 eV.", "Some polarisation reaches 1 per μm at 1.25 eV, but from 1.48 to 2.22 eV none does, and only at 4.25 eV do they all. The first polarisation lies at 59° from c and the last at 34° from b, 30° apart. In between, the strongest absorption falls back to 0.00 per μm, at 1.64 eV.", "Up to 8 eV, the mean ε₂, smoothed by 0.1 eV, has 5 peaks, of which the lowest in energy and the most prominent are 0.19 at 2.5 eV, 0.24 at 3.4 eV, 1.4 at 5.9 eV and 0.86 at 7.0 eV.", "The mean index doesn't rise from 656 nm to 486, where it is 1.56 and 1.43, so it has no Abbe number.", "Sunlight (AM1.5G) offers 38.0 mA/cm² above the band gap of 1.24 eV, of which a film 500 nm thick on a mirror, with no reflection at its front, absorbs 8.2. With only the radiative loss of a perfect absorber with that gap, a film's efficiency would be 6.8%.", "A weaker band lies below the main absorption, and the onset at 1 per μm may be either's.", "The remaining notes are on the crystal's structure and ground state.", "The crystal's relaxation began in space group R-3m with 18 atoms in the primitive cell, and didn't keep that symmetry.", "The magnetic order is undecided, since the lowest states are too close to rank with confidence.", "The gap depends on the order: in r²SCAN+U and on the same k-points, another state, with opposed spins and no net moment, has a gap that is 0.05 eV wider."]}, "run_times": {"this_property": ["HSE06 single point with band energies (18 atoms, 3×3×3 k-mesh, bands at 7 k-points, spin-polarised): 73 s on 16 vCPUs (Intel Xeon).", "r²SCAN+U single point with independent-particle optics (18 atoms, 144 k-points, 158 bands, k·p interpolation between the k-points, spin-polarised): 1.7 min on 16 vCPUs (Intel Xeon).", "r²SCAN+U single point with independent-particle optics (18 atoms, 144 k-points, 1 k-point for the optics, 40 empty bands, spin-polarised): 1.7 min on 16 vCPUs (Intel Xeon).", "Together these used 74 vCPU-minutes."]}}